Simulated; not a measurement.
{"formula": "Bi2CdO6", "space_group": "P321", "property": "refractive index and optical absorption", "method": {"name": "r²SCAN by independent particles, moved to HSE06's gap, without excitons, local fields, phonons or spin–orbit coupling", "program": "dft", "known_error": "In our tests on 54 crystals with direct gaps over 1.2 eV, it missed the refractive index measured below the gap by 3% on average, while Abbe numbers were about a quarter too high, and absorption near the edge was often only half the measured."}, "notes": ["The onsets share the error of HSE06's gap. In our tests on 31 oxides and halides of Zn, Cd, Ga, In, Ge, Sn or Sb, HSE06's gap was nearly always narrower than the measured one, by 0.55 eV on average.", "The remaining notes are on the crystal's structure and ground state.", "The gap of an oxide of Zn, Cd, In or tetravalent Sn in r²SCAN is often half the real one."], "caution": "Some of these results are doubtful; see the notes after them.", "structure": {"cell": {"a": 9.336, "c": 4.971}, "sites": [["Bi", "1a", 0, 0, 0], ["Bi", "2d", "1/3", "2/3", 0.4946], ["Bi", "3f", 0.3017, 0, 0.5], ["Cd", "3e", 0.6307, 0, 0], ["O", "6g", 0.0978, 0.8841, 0.2384], ["O", "6g", 0.1177, 0.5258, 0.2689], ["O", "6g", 0.2196, 0.4451, 0.7244]], "relaxed_in": "r²SCAN", "starting_structure": "a calculated one from the Materials Cloud three-dimensional crystals database, as copied in the data set Massive Atomic Diversity"}, "values": {"refractive_index_at_long_wavelengths": 2.4, "electronic_permittivity": 5.76, "refractive_index_at_589_nm": 2.52, "refractive_index_at_589_nm_by_polarisation": {"across c": 2.58, "along c": 2.39}, "birefringence_at_long_wavelengths": 0.004, "birefringence_at_589_nm": 0.187, "abbe_number": null, "onset_of_direct_absorption_at_1_per_μm_eV": 1.21, "onset_above_band_gap_eV": 0.3, "onset_of_direct_absorption_at_10_per_μm_eV": 2.47, "direct_absorption_at_589_nm_per_μm": 6.9, "efficiency_of_an_ideal_solar_cell_0.5_μm_thick_by_direct_absorption_percent": 22.8}, "ground_state": {"method": "r²SCAN", "program": "dft", "energy_above_hull_meV_per_atom": 37, "magnetic_order": "none"}, "notes_on_the_results": {"notes": ["Every transition is moved up by 0.75 eV, which makes the least direct gap 0.96 eV, as in HSE06. The band gap in HSE06 is 0.91 eV, and without phonons nothing is absorbed between the two.", "The transition across r²SCAN's least direct gap, at Γ, is weak: its Kane energy 2|p|²/m is 0.03 eV, as a mean over polarisations (0.04 across c and 0.00 along c). That is summed over the 2 transitions within about 0.03 eV of the lowest. The first transition at that point whose mean Kane energy is 1 eV or more lies 0.57 eV higher.", "Some polarisation reaches 1 per μm at 1.18 eV, and at 1.41 eV all of them do, a spread of 0.24 eV. By axis, it is first reached at 1.41 eV across c and 1.18 eV along c.", "Up to 8 eV, the mean ε₂, smoothed by 0.1 eV, has peaks of 3.6 at 3.4 eV and 4.6 at 7.8 eV.", "Light of 589 nm lies above the direct gap, so the index there is the real part of a complex one, which we haven't tested and which can change fast with the wavelength. The mean index doesn't rise from 656 nm to 486, where it is 2.54 and 2.52, so it has no Abbe number.", "Sunlight (AM1.5G) offers 52.1 mA/cm² above the band gap of 0.91 eV, of which a film 500 nm thick on a mirror, with no reflection at its front, absorbs 40.0. With only the radiative loss of a perfect absorber with that gap, a film's efficiency would be 22.8%. That is as uncertain as the absorption near the edge.", "The shift exceeds the gap that it corrects, so the strength of the absorption near the edge is uncertain. If p, d or f levels of Bi form a band edge, spin–orbit coupling mixes them, which can brighten a weak or forbidden transition, though not one that parity forbids, and can shrink the spread between polarisations."]}, "run_times": {"this_property": ["HSE06 single point with band energies, 2 runs (27 atoms, 45 k-points): 78 s (bands at 3 k-points) and 1.9 min (bands at 6 k-points) on 16 vCPUs (AMD EPYC).", "r²SCAN single point with independent-particle optics (27 atoms, 112 k-points, 210 bands, k·p interpolation between the k-points): 2.7 min on 4 vCPUs (AMD EPYC).", "r²SCAN single point with independent-particle optics (27 atoms, 112 k-points, 1 k-point for the optics, 32 empty bands): 63 s on 4 vCPUs (AMD EPYC).", "Together these used 66 vCPU-minutes."]}}